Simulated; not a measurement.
{"series": "Ions by the loss of X from Hf(CO)X4, in the gas", "what_changes": "the ligand X", "about": "These values are gathered from the members' own records, and the series may have further members that aren't given here. A pair of members is compared in the methods that have both. The methods disagree on it if two put it in opposite orders, each by more than any stated margin, and it's otherwise too close to tell if one is within that margin. Signs are counted likewise. A percentage is null where the mean size is within the margin. Agreement between methods doesn't show that they're right.", "quantities": [{"quantity": "the threshold at 0 K of dissociative attachment, with the electron on what is lost, in eV", "methods_and_checks": ["A threshold is the least energy that an electron has to bring for the parts at rest, with no barrier or resonance calculated, and a negative one means that the step gives out energy. Single points in PySCF, in a triple-zeta basis with diffuse functions (quadruple zeta for CCSD(T)), on ωB97X-D3(BJ) structures, with a shared spin–orbit shift and, unless the value is vertical, zero-point energy. A member may never have been made. Each ion has the lowest form that any start reached. Other isomers weren't searched for, and may lie lower. Thresholds of attachment aren't checked against measurements."], "members": [{"member": "e⁻ + HfF4(CO) → HfF3(CO) + F⁻ (X = F)", "ωB97M-V": 3.3, "PBE0-D3(BJ)": 3.01, "r²SCAN-D4": 3.04, "B2GP-PLYP-D3(BJ)": 3.26, "CCSD(T)": 3.42}, {"member": "e⁻ + HfCl4(CO) → HfCl3(CO) + Cl⁻ (X = Cl)", "ωB97M-V": 1.13, "PBE0-D3(BJ)": 0.95, "r²SCAN-D4": 0.9, "B2GP-PLYP-D3(BJ)": 1.21, "CCSD(T)": 1.26}, {"member": "e⁻ + Hf(OMe)4(CO) → Hf(OMe)3(CO) + OCH3⁻ (X = OMe, methoxo)", "ωB97M-V": 3.05, "PBE0-D3(BJ)": 2.72, "r²SCAN-D4": 2.64, "B2GP-PLYP-D3(BJ)": 3.06}], "agreement": {"margin": 0.05, "all methods": {"on_each_member's_sign": {"agree": 3, "disagree": 0}, "on_each_pair's_order": {"agree": 3, "disagree": 0}}, "PBE0-D3(BJ) against ωB97M-V": {"on_each_member's_sign": {"agree": 3, "disagree": 0}, "on_each_pair's_order": {"agree": 3, "disagree": 0}, "mean_difference": -0.267, "mean_absolute_difference_as_percent_of_the_mean_size": 10.7, "mean_absolute_difference_in_changes_between_members_as_percent_of_their_mean_size": 6.9}, "r²SCAN-D4 against ωB97M-V": {"on_each_member's_sign": {"agree": 3, "disagree": 0}, "on_each_pair's_order": {"agree": 3, "disagree": 0}, "mean_difference": -0.3, "mean_absolute_difference_as_percent_of_the_mean_size": 12.0, "mean_absolute_difference_in_changes_between_members_as_percent_of_their_mean_size": 8.3}, "B2GP-PLYP-D3(BJ) against ωB97M-V": {"on_each_member's_sign": {"agree": 3, "disagree": 0}, "on_each_pair's_order": {"agree": 3, "disagree": 0}, "mean_difference": 0.0167, "mean_absolute_difference_as_percent_of_the_mean_size": 1.7, "mean_absolute_difference_in_changes_between_members_as_percent_of_their_mean_size": 5.5}, "CCSD(T) against ωB97M-V": {"on_each_member's_sign": {"agree": 2, "disagree": 0}, "on_each_pair's_order": {"agree": 1, "disagree": 0}, "mean_difference": 0.125, "mean_absolute_difference_as_percent_of_the_mean_size": 5.6, "mean_absolute_difference_in_changes_between_members_as_percent_of_their_mean_size": 0.5}}}, {"quantity": "the threshold at 0 K of dissociative ionisation, in eV", "methods_and_checks": ["A threshold is the least energy that an electron has to bring for the parts at rest, with no barrier or resonance calculated, and a negative one means that the step gives out energy. Single points in PySCF, in a triple-zeta basis with diffuse functions (quadruple zeta for CCSD(T)), on ωB97X-D3(BJ) structures, with a shared spin–orbit shift and, unless the value is vertical, zero-point energy. A member may never have been made. Each ion has the lowest form that any start reached. Other isomers weren't searched for, and may lie lower. The check that follows covers only the members that are marked as within it. On 16 measured thresholds of dissociative ionisation (of halomethanes, three hydrides and three carbonyls), ωB97M-V is off by a mean of 0.25 eV (2.1%), which passes the limit of 3% that was set beforehand, as do its trends."], "members": [{"member": "e⁻ + HfF4(CO) → HfF3(CO)⁺ + F + 2 e⁻ (X = F)", "ωB97M-V": 13.81, "PBE0-D3(BJ)": 13.64, "r²SCAN-D4": 13.79, "B2GP-PLYP-D3(BJ)": 13.77, "CCSD(T)": 13.82}, {"member": "e⁻ + HfCl4(CO) → HfCl3(CO)⁺ + Cl + 2 e⁻ (X = Cl)", "ωB97M-V": 11.84, "PBE0-D3(BJ)": 11.78, "r²SCAN-D4": 11.84, "B2GP-PLYP-D3(BJ)": 11.8, "CCSD(T)": 11.81}, {"member": "e⁻ + Hf(OMe)4(CO) → Hf(OMe)3(CO)⁺ + OCH3 + 2 e⁻ (X = OMe, methoxo)", "ωB97M-V": 10.02, "PBE0-D3(BJ)": 9.82, "r²SCAN-D4": 9.78, "B2GP-PLYP-D3(BJ)": 9.98}], "agreement": {"margin": 0.05, "all methods": {"on_each_member's_sign": {"agree": 3, "disagree": 0}, "on_each_pair's_order": {"agree": 3, "disagree": 0}}, "PBE0-D3(BJ) against ωB97M-V": {"on_each_member's_sign": {"agree": 3, "disagree": 0}, "on_each_pair's_order": {"agree": 3, "disagree": 0}, "mean_difference": -0.143, "mean_absolute_difference_as_percent_of_the_mean_size": 1.2, "mean_absolute_difference_in_changes_between_members_as_percent_of_their_mean_size": 3.7}, "r²SCAN-D4 against ωB97M-V": {"on_each_member's_sign": {"agree": 3, "disagree": 0}, "on_each_pair's_order": {"agree": 3, "disagree": 0}, "mean_difference": -0.0867, "mean_absolute_difference_as_percent_of_the_mean_size": 0.7, "mean_absolute_difference_in_changes_between_members_as_percent_of_their_mean_size": 6.3}, "B2GP-PLYP-D3(BJ) against ωB97M-V": {"on_each_member's_sign": {"agree": 3, "disagree": 0}, "on_each_pair's_order": {"agree": 3, "disagree": 0}, "mean_difference": -0.04, "mean_absolute_difference_as_percent_of_the_mean_size": 0.3, "mean_absolute_difference_in_changes_between_members_as_percent_of_their_mean_size": 0.0}, "CCSD(T) against ωB97M-V": {"on_each_member's_sign": {"agree": 2, "disagree": 0}, "on_each_pair's_order": {"agree": 1, "disagree": 0}, "mean_difference": -0.01, "mean_absolute_difference_as_percent_of_the_mean_size": 0.2, "mean_absolute_difference_in_changes_between_members_as_percent_of_their_mean_size": 2.0}}}, {"quantity": "the threshold at 0 K of dissociative attachment, with the electron on what remains, in eV", "methods_and_checks": ["A threshold is the least energy that an electron has to bring for the parts at rest, with no barrier or resonance calculated, and a negative one means that the step gives out energy. Single points in PySCF, in a triple-zeta basis with diffuse functions (quadruple zeta for CCSD(T)), on ωB97X-D3(BJ) structures, with a shared spin–orbit shift and, unless the value is vertical, zero-point energy. A member may never have been made. Each ion has the lowest form that any start reached. Other isomers weren't searched for, and may lie lower. Thresholds of attachment aren't checked against measurements."], "members": [{"member": "e⁻ + HfF4(CO) → HfF3(CO)⁻ + F (X = F)", "ωB97M-V": 5.17, "PBE0-D3(BJ)": 4.64, "r²SCAN-D4": 4.73, "B2GP-PLYP-D3(BJ)": 5.16, "CCSD(T)": 5.28}, {"member": "e⁻ + HfCl4(CO) → HfCl3(CO)⁻ + Cl (X = Cl)", "ωB97M-V": 2.56, "PBE0-D3(BJ)": 2.23, "r²SCAN-D4": 2.22, "B2GP-PLYP-D3(BJ)": 2.6, "CCSD(T)": 2.62}, {"member": "e⁻ + Hf(OMe)4(CO) → Hf(OMe)3(CO)⁻ + OCH3 (X = OMe, methoxo)", "ωB97M-V": 3.82, "PBE0-D3(BJ)": 3.27, "r²SCAN-D4": 3.16, "B2GP-PLYP-D3(BJ)": 3.92}], "agreement": {"margin": 0.05, "all methods": {"on_each_member's_sign": {"agree": 3, "disagree": 0}, "on_each_pair's_order": {"agree": 3, "disagree": 0}}, "PBE0-D3(BJ) against ωB97M-V": {"on_each_member's_sign": {"agree": 3, "disagree": 0}, "on_each_pair's_order": {"agree": 3, "disagree": 0}, "mean_difference": -0.47, "mean_absolute_difference_as_percent_of_the_mean_size": 12.2, "mean_absolute_difference_in_changes_between_members_as_percent_of_their_mean_size": 8.4}, "r²SCAN-D4 against ωB97M-V": {"on_each_member's_sign": {"agree": 3, "disagree": 0}, "on_each_pair's_order": {"agree": 3, "disagree": 0}, "mean_difference": -0.48, "mean_absolute_difference_as_percent_of_the_mean_size": 12.5, "mean_absolute_difference_in_changes_between_members_as_percent_of_their_mean_size": 12.3}, "B2GP-PLYP-D3(BJ) against ωB97M-V": {"on_each_member's_sign": {"agree": 3, "disagree": 0}, "on_each_pair's_order": {"agree": 3, "disagree": 0}, "mean_difference": 0.0433, "mean_absolute_difference_as_percent_of_the_mean_size": 1.3, "mean_absolute_difference_in_changes_between_members_as_percent_of_their_mean_size": 4.2}, "CCSD(T) against ωB97M-V": {"on_each_member's_sign": {"agree": 2, "disagree": 0}, "on_each_pair's_order": {"agree": 1, "disagree": 0}, "mean_difference": 0.085, "mean_absolute_difference_as_percent_of_the_mean_size": 2.2, "mean_absolute_difference_in_changes_between_members_as_percent_of_their_mean_size": 1.9}}}]}